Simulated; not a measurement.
{"formula": "BaCu4TiO(PO4)4", "space_group": "P4/nmm", "property": "refractive index and optical absorption", "method": {"name": "r²SCAN by independent particles, moved to HSE06's gap, without excitons, local fields, phonons or spin–orbit coupling", "program": "dft", "known_error": "We have no test on magnets, and in our tests on 54 other crystals with direct gaps over 1.2 eV, it missed the refractive index measured below the gap by 3% on average."}, "notes": ["The onsets share the error of HSE06's gap. In our tests on nine magnetic oxides of copper, HSE06's gap was always wider than the measured one, by 1.4 eV on average.", "The remaining notes are on the crystal's structure and ground state.", "r²SCAN can choose the wrong magnetic order, or give one to a crystal that really has none."], "caution": "Some of these results are doubtful; see the notes after them.", "structure": {"origin_choice": 2, "cell": {"a": 9.649, "c": 7.121}, "sites": [["Ba", "2a", 0.75, 0.25, 0], ["Cu", "8i", 0.25, 0.0187, 0.4041], ["Ti", "2c", 0.25, 0.25, 0.9824], ["P", "8j", 0.0436, 0.0436, 0.7397], ["O", "2c", 0.25, 0.25, 0.2208], ["O", "8j", 0.1068, 0.1068, 0.5552], ["O", "8j", 0.1113, 0.1113, 0.9104], ["O", "16k", 0.0777, 0.6117, 0.7417]], "relaxed_in": "r²SCAN", "starting_structure": "a calculated one from the Open Quantum Materials Database"}, "values": {"refractive_index_at_long_wavelengths": 1.77, "electronic_permittivity": 3.13, "refractive_index_at_589_nm": 1.8, "birefringence_at_long_wavelengths": 0.006, "birefringence_at_589_nm": 0.0, "abbe_number": 33, "onset_of_direct_absorption_at_1_per_μm_eV": 4.24, "onset_above_band_gap_eV": 0.1, "onset_of_direct_absorption_at_10_per_μm_eV": 4.33, "direct_absorption_at_589_nm_per_μm": 0, "efficiency_of_an_ideal_solar_cell_0.5_μm_thick_by_direct_absorption_percent": 0.0}, "ground_state": {"method": "r²SCAN", "program": "dft", "energy_above_hull_meV_per_atom": 0, "magnetic_order": "antiferromagnetic"}, "notes_on_the_results": {"notes": ["Every transition is moved up by 2.35 eV, which makes the least direct gap 4.17 eV, as in HSE06. The band gap in HSE06 is 4.14 eV, and without phonons nothing is absorbed between the two.", "The transition across r²SCAN's least direct gap, at X, is forbidden or nearly so: its Kane energy 2|p|²/m is under 0.01 eV. No transition at that point up to 3.0 eV higher has a mean Kane energy of 1 eV.", "Some polarisation reaches 1 per μm at 4.23 eV, and at 4.31 eV all of them do, a spread of 0.08 eV. By axis, it is first reached at 4.23 eV across c and 4.31 eV along c.", "Up to 11 eV, the mean ε₂, smoothed by 0.1 eV, has 6 peaks, of which the lowest in energy and the most prominent are 1.5 at 4.5 eV, 1.7 at 5.7 eV, 1.5 at 7.1 eV and 1.5 at 7.6 eV.", "The shift exceeds the gap that it corrects, so the strength of the absorption near the edge is uncertain. Where that absorption is strong, the index is uncertain too, even at long wavelengths. In a magnet one shift for all transitions is crude, and those within an ion's own shell, which colour many such crystals, are missing.", "The remaining notes are on the crystal's structure and ground state.", "Without a U, the gap in r²SCAN of a compound with moments on an open d shell can be several times too narrow."]}, "run_times": {"this_property": ["HSE06 single point with band energies (54 atoms, 8 k-points, bands at 2 k-points, spin-polarised): 95 s on 32 vCPUs (Intel Xeon).", "r²SCAN single point with independent-particle optics (54 atoms, 72 k-points, 36-point k-mesh for the optics, 388 bands, k·p interpolation between the k-points, spin-polarised): 3.8 min on 16 vCPUs (Intel Xeon).", "r²SCAN single point with independent-particle optics (54 atoms, 72 k-points, 1 k-point for the optics, 94 empty bands, spin-polarised): 5.6 min on 16 vCPUs (Intel Xeon).", "Together these used 3.4 vCPU-hours."]}}